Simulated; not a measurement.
{"formula": "Si3N4", "space_group": "P31c", "property": "a dopant's or impurity's charge states, levels and formation energy", "of": {"defect": "interstitial C"}, "series": ["Guests between the atoms in Si3N4 (P31c)", "C between the atoms in different crystals"], "results": {"r²SCAN": {"method": {"name": "r²SCAN supercell at one k-point, searched from several starting structures in PBEsol, with more supplied afterwards, corrected for its size, and set against HSE06's band edges, with the energies of the states that are stable or nearly so from a larger supercell of 168 atoms", "program": "VASP 6.6.1 for the supercells and the alignment of the band edges, and our DFT code for the host's permittivities, gap in HSE06 and competing phases, with our own scripts for the search, the relaxations and the size correction", "known_error": "As it's run here, against 10 measured levels of interstitials (all in Si or Ge), this method was 0.08 eV off on average, or 7% of the gap (18% at worst), where guessing mid-gap is 27% off. Any that it didn't find in the gap (2) count as at its edge. That passed our mark. The tests of the method as it's run here weren't blind: the calculation, and our rules for which values count, were refined after results on those cases had been seen, though nothing was fitted to them. Formation energies were checked only for 8 interstitial 3d metals in Si, and were 0.43 eV (16%) from measured ones on average, and mostly too low.", "formation_energies": "They are VASP's, all lowered by 0.04 eV, which is our DFT code's difference from it on single points at a charge of 0, each with its own elements. That is because VASP's PAW files here are lighter. At a charge of +4 the shifted energy still lies about 0.12 eV above our DFT code's."}, "values": {"host_band_gap_in_HSE06_eV": 6.13, "stable_charges": [4, 2, 1, 0, -2, -4], "further_charges_may_be_stable": true, "transition_levels": [{"charges": "+4/+2", "above_valence_band_eV": 0.01, "below_conduction_band_eV": 6.12}, {"charges": "+2/+1", "above_valence_band_eV": 1.45}, {"charges": "+1/0", "above_valence_band_eV": 2.28, "below_conduction_band_eV": 3.85}, {"charges": "0/-2", "above_valence_band_eV": 3.23, "below_conduction_band_eV": 2.9}, {"charges": "-2/-4", "below_conduction_band_eV": 1.37}], "formation_energy_with_fermi_level_at_valence_band_top_eV": {"+4": 2.64, "+3": 2.85, "+2": 2.66, "+1": 4.1, "0": 6.39, "-1": 9.63, "-2": 12.86, "-3": 18.31}, "formation_energy_with_fermi_level_in_mid_gap_eV": 6.39, "growth_for_these_energies": {"favours_the_defect": "most", "chemical_potentials_from_elements_at_0_K_eV": {"C": 0.0}, "in_equilibrium_with": ["elemental C"]}, "unpaired_electrons": {"+4": 0, "+2": 0, "+1": 1, "0": 0, "-2": 0, "-4": 0}, "capture_of_a_carrier": {"charge_before": -2, "captures": "hole", "zero_phonon_line_eV": 3.22, "relaxation_energy_eV": 1.36, "mean_phonon_energy_meV": null, "huang_rhys_factor": null, "classical_barrier_to_nonradiative_capture_eV": null, "emission_peak_if_radiative_eV": 1.86, "emission_width_at_300_K_eV": null}}, "bader_charges": {"method": "Bader's partition of r²SCAN's density in our DFT code, on VASP's structures and spins, in units of e. They are usually much smaller than formal charges.", "by_the_cell's_charge": {"+4": {"guest": 1.31, "nearest_neighbours": [{"element": "N", "count": 3, "mean_charge": -1.81, "in_the_perfect_crystal": -2.41}]}, "+2": {"guest": 0.45, "nearest_neighbours": [{"element": "N", "count": 2, "mean_charge": -1.92, "in_the_perfect_crystal": -2.41}]}, "+1": {"guest": -0.28, "nearest_neighbours": [{"element": "N", "count": 1, "mean_charge": -1.45, "in_the_perfect_crystal": -2.41}]}, "0": {"guest": -0.63, "nearest_neighbours": [{"element": "N", "count": 1, "mean_charge": -1.72, "in_the_perfect_crystal": -2.41}]}, "−2": {"guest": -2.03, "nearest_neighbours": [{"element": "Si", "count": 3, "mean_charge": 3.16, "in_the_perfect_crystal": 3.21}, {"element": "N", "count": 1, "mean_charge": -1.86, "in_the_perfect_crystal": -2.41}]}, "−4": {"guest": -2.94, "nearest_neighbours": [{"element": "Si", "count": 3, "mean_charge": 3.15, "in_the_perfect_crystal": 3.21}]}}}, "second_code": {"method": "Our DFT code repeated the stable states in r²SCAN as single points on VASP's structures and spins, with its own PAW files and its own energies of the elements. It then searched each for a lower electronic state, with the spin free and the atoms held. The structures, the band edges, any change in a larger supercell and any hydrogen-like estimate are taken from the first calculation, so those aren't checked.", "levels_above_valence_band": {"(+4/+2)": {"VASP_eV": 0.01, "dft_eV": 0.05, "difference_as_percent_of_the_gap": 0.7}, "(+2/+1)": {"VASP_eV": 1.45, "dft_eV": 1.49, "difference_as_percent_of_the_gap": 0.7}, "(+1/0)": {"VASP_eV": 2.28, "dft_eV": 2.29, "difference_as_percent_of_the_gap": 0.1}, "(0/−2)": {"VASP_eV": 3.23, "dft_eV": 3.24, "difference_as_percent_of_the_gap": 0.0}, "(−2/−4)": {"difference_as_percent_of_the_gap": -0.6}}, "formation_energy_from_the_elements_in_mid_gap": {"VASP_eV": 6.42, "dft_eV": 6.39, "difference_as_percent": -0.6}, "search_by_charge": {"+4": "It found no state more than 0.05 eV lower.", "+2": "It found no state more than 0.05 eV lower.", "+1": "It found no state more than 0.05 eV lower.", "0": "It found no state more than 0.05 eV lower.", "−2": "It found no state more than 0.05 eV lower.", "−4": "It found no state more than 0.05 eV lower."}}, "g0w0": {"method": "Our DFT code ran G₀W₀ from r²SCAN, without spin–orbit coupling, on the host's own cell, with a k-mesh of 3×2×2, and on the defect's closed shells, with the supercell's 84 sites and one k-point. A closed shell's quasiparticle gives the level with the atoms held, and our own code corrects that for the cell's size, taking its charge as a point. VASP's energy of the relaxation that follows is added where an electron leaves, and subtracted where one arrives. A level that takes several electrons at once is the mean of its steps. These levels weren't converged in the cell's size or checked against measurements, and a d or f level can depend strongly on the functional from which G₀W₀ starts.", "host's_gap_eV": 6.94, "levels": {"(+2/+1)": {"r²SCAN's_level_as_percent_of_HSE06's_gap": 24, "G₀W₀'s_level_above_its_valence_band_eV": 1.77, "as_percent_of_its_gap": 26, "steps": [{"from_charge": 2, "to_charge": 1, "G₀W₀'s_level_with_the_atoms_held_eV": 3.52, "r²SCAN's_relaxation_energy_eV": 1.78, "change_in_a_larger_supercell_eV": 0.03}]}, "(+1/0)": {"r²SCAN's_level_as_percent_of_HSE06's_gap": 37, "G₀W₀'s_level_above_its_valence_band_eV": 2.53, "as_percent_of_its_gap": 37, "steps": [{"from_charge": 0, "to_charge": 1, "G₀W₀'s_level_with_the_atoms_held_eV": 1.69, "r²SCAN's_relaxation_energy_eV": 0.85, "change_in_a_larger_supercell_eV": -0.01}]}, "(0/−2)": {"r²SCAN's_level_as_percent_of_HSE06's_gap": 53, "G₀W₀'s_level_above_its_valence_band_eV": 3.5, "as_percent_of_its_gap": 50, "steps": [{"from_charge": 0, "to_charge": -1, "G₀W₀'s_level_with_the_atoms_held_eV": 4.77, "r²SCAN's_relaxation_energy_eV": 1.17}, {"from_charge": -2, "to_charge": -1, "G₀W₀'s_level_with_the_atoms_held_eV": 2.04, "r²SCAN's_relaxation_energy_eV": 1.36, "change_in_a_larger_supercell_eV": -0.02}]}}}}, "HSE06": {"method": {"name": "HSE06 supercell at one k-point, with the atoms relaxed from where r²SCAN left them after a search in PBEsol, and from the structures that were supplied afterwards, and corrected for its size, with r²SCAN's changes of energy in a larger supercell of 168 atoms", "program": "Our DFT code, after the semilocal runs in VASP 6.6.1, with our own scripts for the search, the relaxations and the size correction", "known_error": "As it's run here, against 9 measured levels of interstitials (all in Si or Ge), this method was 0.13 eV off on average, or 12% of the gap (28% at worst), where guessing mid-gap is 26% off. Any that it didn't find in the gap (2) count as at its edge. That missed our pass mark, since it lacked over a fifth of the levels. It gave no value for 1 more. The tests of the method as it's run here weren't blind: the calculation, and our rules for which values count, were refined after results on those cases had been seen, though nothing was fitted to them."}, "values": {"host_band_gap_eV": 6.13, "stable_charges": [2, 1, 0, -1, -2, -4], "further_charges_may_be_stable": true, "transition_levels": [{"charges": "+2/+1", "above_valence_band_eV": 1.66, "below_conduction_band_eV": 4.47}, {"charges": "+1/0", "above_valence_band_eV": 2.09, "below_conduction_band_eV": 4.04}, {"charges": "0/-1", "above_valence_band_eV": 3.1, "below_conduction_band_eV": 3.03}, {"charges": "-1/-2", "above_valence_band_eV": 3.12, "below_conduction_band_eV": 3.01}, {"charges": "-2/-4", "below_conduction_band_eV": 1.45}], "capture_of_a_carrier": {"charge_before": -1, "captures": "hole", "zero_phonon_line_eV": 3.1, "relaxation_energy_eV": 1.34, "mean_phonon_energy_meV": null, "huang_rhys_factor": null, "classical_barrier_to_nonradiative_capture_eV": null, "emission_peak_if_radiative_eV": 1.76, "emission_width_at_300_K_eV": null}}}, "DD-RSH-CAM": {"method": {"name": "DD-RSH-CAM supercell at one k-point, with the atoms relaxed from where r²SCAN left them after a search in PBEsol, and from the structures that were supplied afterwards, and corrected for its size, with r²SCAN's changes of energy in a larger supercell of 168 atoms", "program": "Our DFT code, after the semilocal runs in VASP 6.6.1, with our own scripts for the search, the relaxations and the size correction", "known_error": "As it's run here, against 9 measured levels of interstitials (all in Si or Ge), this method was 0.23 eV off on average, or 20% of the gap (54% at worst), and mostly too high, where guessing mid-gap is 26% off. Any that it didn't find in the gap (2) count as at its edge. That missed our pass mark, since it lacked over a fifth of the levels. It gave no value for 1 more. The tests of the method as it's run here weren't blind: the calculation, and our rules for which values count, were refined after results on those cases had been seen, though nothing was fitted to them."}, "values": {"host_band_gap_eV": 7.26, "stable_charges": [4, 2, 1, 0, -1, -2, -4], "further_charges_may_be_stable": true, "transition_levels": [{"charges": "+4/+2", "above_valence_band_eV": 0.6, "below_conduction_band_eV": 6.66}, {"charges": "+2/+1", "above_valence_band_eV": 2.32, "below_conduction_band_eV": 4.94}, {"charges": "+1/0", "above_valence_band_eV": 2.84, "below_conduction_band_eV": 4.42}, {"charges": "0/-1", "above_valence_band_eV": 3.68, "below_conduction_band_eV": 3.59}, {"charges": "-1/-2", "above_valence_band_eV": 3.99, "below_conduction_band_eV": 3.27}, {"charges": "-2/-4", "below_conduction_band_eV": 1.92}], "capture_of_a_carrier": {"charge_before": -1, "captures": "hole", "zero_phonon_line_eV": 3.68, "relaxation_energy_eV": 1.32, "mean_phonon_energy_meV": null, "huang_rhys_factor": null, "classical_barrier_to_nonradiative_capture_eV": null, "emission_peak_if_radiative_eV": 2.35, "emission_width_at_300_K_eV": null}}}}, "formation_energy_from_the_elements_in_mid_gap": {"about": "The guest comes from its element at 0 K, and any atom that it replaces returns to its own, so no compound limits their chemical potentials. The Fermi level is in the middle of HSE06's gap, and each method has its own lowest charge there. The elements have r²SCAN's structures and magnetic orders in each method, but for weak moments and moves worth under 0.05 eV, and any change that r²SCAN found in a larger supercell is added in each. Unless it's noted otherwise, the r²SCAN and rev-vdW-DF2 values are VASP's, shifted by our DFT code's difference from it on single points in r²SCAN. The HSE06 value comes from the same code and supercells as its levels, with no dispersion forces. The rev-vdW-DF2 value comes from single points in VASP on r²SCAN's structures and spins, at each charge within 0.5 eV of the lowest in r²SCAN. HSE06's and rev-vdW-DF2's formation energies haven't been checked against measurements.", "r²SCAN": {"program": "VASP, shifted towards our DFT code", "charge": 0, "energy_eV": 6.39}, "HSE06": {"program": "our DFT code", "charge": 0, "energy_eV": 6.4, "by_charge_with_fermi_level_at_valence_band_top_eV": {"+2": 2.65, "+1": 4.31, "0": 6.4, "−1": 9.51, "−2": 12.63}}, "rev-vdW-DF2": {"program": "VASP, shifted towards our DFT code", "charge": 0, "energy_eV": 6.09}}, "explaining_quantities": {"about": "These are for the first supercell, and the charges that came out stable, except those whose energy is only an estimate. Each functional relaxes from the last one's structure, and stops once it's predicted to gain under 8 meV more (16 in r²SCAN, after its first step), so distances may be a few hundredths of an Å off its own minimum, or still the last one's. One k-point can split bonds that should be equal, by as much as 6% for a soft centre in a narrow gap, and so a splitting of that size doesn't show a real distortion. A guest's move off its site may be false too. Orbitals are Kohn–Sham ones at the supercell's one k-point, which misses the band edges, and count from that functional's own valence-band top with no correction for the cell's charge, so they aren't transition levels. The nearest atoms needn't all be bonded.", "host_band_edges_on_r²SCAN's_structure_with_the_mean_potentials_aligned": {"r²SCAN": {"valence_band_top_eV": 0.0, "conduction_band_bottom_eV": 5.33}, "HSE06": {"valence_band_top_eV": -0.71, "conduction_band_bottom_eV": 5.42}}, "host_static_permittivity_in_r²SCAN_principal_values": [7.6, 7.8, 7.8], "r²SCAN": {"moments_and_shares": "within VASP's atomic spheres", "by_charge": {"+4": {"nearest_atoms_Å": {"N": [1.32, 1.41, 1.46], "Si": [2.26]}, "largest_move_of_a_host_atom_Å": 0.73, "the_cell's_moment_μB": 0, "highest_filled_orbital": {"eV": -0.26, "percent_on_the_guest": 0}, "lowest_empty_orbital": {"eV": 1.65, "percent_on_the_guest": 48}}, "+2": {"nearest_atoms_Å": {"N": [1.28, 1.51], "Si": [1.78, 2.15]}, "largest_move_of_a_host_atom_Å": 0.61, "the_cell's_moment_μB": 0, "highest_filled_orbital": {"eV": -0.24, "percent_on_the_guest": 0}, "lowest_empty_orbital": {"eV": 2.55, "percent_on_the_guest": 50}}, "+1": {"nearest_atoms_Å": {"N": [1.23], "Si": [1.89, 1.89, 2.5]}, "largest_move_of_a_host_atom_Å": 1.03, "the_cell's_moment_μB": 1, "moment_on_the_guest_μB": 0.02, "highest_filled_orbital": {"eV": 0.42, "percent_on_the_guest": 14}, "lowest_empty_orbital": {"eV": 2.11, "percent_on_the_guest": 9}}, "0": {"nearest_atoms_Å": {"N": [1.28], "Si": [1.84, 1.85, 2.39]}, "largest_move_of_a_host_atom_Å": 1.1, "the_cell's_moment_μB": 0, "highest_filled_orbital": {"eV": 1.64, "percent_on_the_guest": 10}, "lowest_empty_orbital": {"eV": 2.84, "percent_on_the_guest": 42}}, "-2": {"nearest_atoms_Å": {"N": [1.55], "Si": [1.78, 1.78, 1.83]}, "largest_move_of_a_host_atom_Å": 1.6, "the_cell's_moment_μB": 0, "highest_filled_orbital": {"eV": 1.08, "percent_on_the_guest": 12}, "lowest_empty_orbital": {"eV": 5.59, "percent_on_the_guest": 1}}, "-4": {"nearest_atoms_Å": {"Si": [1.74, 1.75, 1.76], "N": [2.83]}, "largest_move_of_a_host_atom_Å": 3.44, "the_cell's_moment_μB": 0, "highest_filled_orbital": {"eV": 1.01, "percent_on_the_guest": 3}, "lowest_empty_orbital": {"eV": 5.49, "percent_on_the_guest": 0}}}}, "HSE06": {"moments_and_shares": "Hirshfeld's and Voronoi's, in our DFT code", "by_charge": {"+2": {"nearest_atoms_Å": {"N": [1.27, 1.5], "Si": [1.8, 2.15]}, "largest_move_of_a_host_atom_Å": 0.61, "the_cell's_moment_μB": 0, "highest_filled_orbital": {"eV": -0.24, "percent_on_the_guest": 0}, "lowest_empty_orbital": {"eV": 3.7, "percent_on_the_guest": 44}}, "+1": {"nearest_atoms_Å": {"N": [1.23], "Si": [1.89, 1.9, 2.51]}, "largest_move_of_a_host_atom_Å": 1.02, "the_cell's_moment_μB": 1, "moment_on_the_guest_μB": 0.12, "highest_filled_orbital": {"eV": 0.45, "percent_on_the_guest": 18}, "lowest_empty_orbital": {"eV": 3.07, "percent_on_the_guest": 14}}, "0": {"nearest_atoms_Å": {"N": [1.27], "Si": [1.84, 1.85, 2.39]}, "largest_move_of_a_host_atom_Å": 1.09, "the_cell's_moment_μB": 0, "highest_filled_orbital": {"eV": 1.59, "percent_on_the_guest": 15}, "lowest_empty_orbital": {"eV": 3.91, "percent_on_the_guest": 42}}, "-1": {"nearest_atoms_Å": {"N": [1.35], "Si": [1.76, 1.78, 2.51]}, "largest_move_of_a_host_atom_Å": 1.15, "the_cell's_moment_μB": 1, "moment_on_the_guest_μB": 0.46, "highest_filled_orbital": {"eV": 1.77, "percent_on_the_guest": 43}, "lowest_empty_orbital": {"eV": 4.22, "percent_on_the_guest": 47}}, "-2": {"nearest_atoms_Å": {"N": [1.55], "Si": [1.79, 1.79, 1.84]}, "largest_move_of_a_host_atom_Å": 1.58, "the_cell's_moment_μB": 0, "highest_filled_orbital": {"eV": 1.08, "percent_on_the_guest": 14}, "lowest_empty_orbital": {"eV": 6.39, "percent_on_the_guest": 1}}, "-4": {"nearest_atoms_Å": {"Si": [1.74, 1.75, 1.76], "N": [2.82]}, "largest_move_of_a_host_atom_Å": 3.45, "the_cell's_moment_μB": 0, "highest_filled_orbital": {"eV": 1.04, "percent_on_the_guest": 52}, "lowest_empty_orbital": {"eV": 6.29, "percent_on_the_guest": 2}}}}, "DD-RSH-CAM": {"moments_and_shares": "Hirshfeld's and Voronoi's, in our DFT code", "by_charge": {"+4": {"nearest_atoms_Å": {"N": [1.3, 1.4, 1.44], "Si": [2.24]}, "largest_move_of_a_host_atom_Å": 0.77, "the_cell's_moment_μB": 0, "highest_filled_orbital": {"eV": -0.26, "percent_on_the_guest": 0}, "lowest_empty_orbital": {"eV": 4.08, "percent_on_the_guest": 39}}, "+2": {"nearest_atoms_Å": {"N": [1.26, 1.49], "Si": [1.79, 2.14]}, "largest_move_of_a_host_atom_Å": 0.6, "the_cell's_moment_μB": 0, "highest_filled_orbital": {"eV": -0.25, "percent_on_the_guest": 0}, "lowest_empty_orbital": {"eV": 4.96, "percent_on_the_guest": 43}}, "+1": {"nearest_atoms_Å": {"N": [1.22], "Si": [1.89, 1.9, 2.51]}, "largest_move_of_a_host_atom_Å": 1.02, "the_cell's_moment_μB": 1, "moment_on_the_guest_μB": 0.1, "highest_filled_orbital": {"eV": 0.38, "percent_on_the_guest": 20}, "lowest_empty_orbital": {"eV": 4.47, "percent_on_the_guest": 13}}, "0": {"nearest_atoms_Å": {"N": [1.26], "Si": [1.84, 1.85, 2.39]}, "largest_move_of_a_host_atom_Å": 1.09, "the_cell's_moment_μB": 0, "highest_filled_orbital": {"eV": 1.69, "percent_on_the_guest": 16}, "lowest_empty_orbital": {"eV": 5.2, "percent_on_the_guest": 42}}, "-1": {"nearest_atoms_Å": {"N": [1.35], "Si": [1.77, 1.78, 2.51]}, "largest_move_of_a_host_atom_Å": 1.15, "the_cell's_moment_μB": 1, "moment_on_the_guest_μB": 0.48, "highest_filled_orbital": {"eV": 1.86, "percent_on_the_guest": 43}, "lowest_empty_orbital": {"eV": 5.46, "percent_on_the_guest": 47}}, "-2": {"nearest_atoms_Å": {"N": [1.54], "Si": [1.79, 1.79, 1.84]}, "largest_move_of_a_host_atom_Å": 1.57, "the_cell's_moment_μB": 0, "highest_filled_orbital": {"eV": 1.19, "percent_on_the_guest": 15}, "lowest_empty_orbital": {"eV": 7.52, "percent_on_the_guest": 1}}, "-4": {"nearest_atoms_Å": {"Si": [1.75, 1.76, 1.77], "N": [2.82]}, "largest_move_of_a_host_atom_Å": 3.49, "the_cell's_moment_μB": 0, "highest_filled_orbital": {"eV": 1.19, "percent_on_the_guest": 58}, "lowest_empty_orbital": {"eV": 7.39, "percent_on_the_guest": 2}}}}}, "structure": {"host": {"relaxed_in": "r²SCAN", "relaxed_by": "our DFT code", "cell": {"a": 7.753, "c": 5.62}, "sites": [["Si", "6c", 0.082, 0.5124, 0], ["Si", "6c", 0.0863, 0.8328, 0.2922], ["N", "2a", 0, 0, 0.2929], ["N", "2b", "1/3", "2/3", 0.9444], ["N", "6c", 0.0034, 0.6852, 0.0387], ["N", "6c", 0.0456, 0.3902, 0.2727]], "starting_structure": "a calculated one from the Materials Project"}, "defect_in_r²SCAN": {"supercell_vectors_Å": [[3.876, -6.714, 5.62], [-7.753, 0.0, 5.62], [-3.876, -6.714, -5.62]], "the_16_nearest_atoms_from_the_guest_by_charge_Å": {"+4": [["N", 0.72, 0.62, 0.92], ["N", -1.04, 0.57, -0.76], ["N", 0.15, -1.44, 0.18], ["Si", 1.09, -0.96, 1.73], ["Si", -2.45, 0.27, 0.67], ["Si", -0.3, 1.97, 1.69], ["N", -1.53, 0.78, 1.99], ["Si", 1.13, -2.02, -1.33], ["Si", -1.27, -0.38, -2.41], ["N", 0.25, -1.16, -2.52], ["Si", -0.96, 2.48, -1.15], ["Si", -1.42, -2.57, 0.45], ["N", -2.65, -1.4, 0.49], ["N", -0.44, 3.04, 0.39], ["N", 2.7, -1.43, -0.96], ["N", 0.25, -1.12, 3.18]], "+2": [["N", 0.51, 1.16, -0.17], ["N", 1.04, -1.03, 0.34], ["Si", -1.71, -0.38, 0.32], ["Si", 2.08, 0.48, 0.25], ["N", -1.21, -1.0, 1.85], ["N", -1.9, -1.29, -1.08], ["Si", 0.33, -1.75, 1.96], ["N", -2.57, 1.08, 0.44], ["Si", -0.06, 2.85, 0.22], ["Si", 1.36, -2.31, -1.02], ["N", 1.31, -1.26, -2.37], ["N", 2.45, 0.98, 1.8], ["N", 3.02, 0.62, -1.1], ["N", -0.9, 2.9, 1.72], ["Si", -1.61, -2.99, -0.96], ["Si", -2.28, -0.59, -2.64]], "+1": [["N", -0.2, 1.01, -0.68], ["Si", -1.62, -0.85, 0.47], ["Si", 1.77, -0.46, 0.48], ["Si", -0.29, 2.46, 0.37], ["N", 1.29, -2.1, 0.71], ["N", -1.85, -1.87, -0.88], ["N", -1.25, -1.56, 1.97], ["N", -2.71, 0.46, 0.65], ["N", 2.75, -0.05, -0.85], ["N", 2.14, 0.31, 1.95], ["N", 1.38, 2.68, 0.64], ["N", 1.18, -1.98, -2.13], ["N", -1.07, 2.31, 1.91], ["Si", 0.27, -2.43, 2.07], ["Si", 1.28, -3.03, -0.74], ["N", -2.72, 0.47, -2.16]], "0": [["N", -0.4, 1.0, -0.69], ["Si", -1.55, -0.9, 0.44], ["Si", 1.74, -0.43, 0.45], ["Si", -0.25, 2.36, 0.29], ["N", 1.31, -2.11, 0.68], ["N", -1.85, -1.91, -0.9], ["N", -2.72, 0.36, 0.66], ["N", -1.23, -1.63, 1.96], ["N", 2.78, -0.08, -0.87], ["N", 2.22, 0.27, 1.94], ["N", 1.43, 2.61, 0.61], ["N", -1.03, 2.26, 1.86], ["N", 1.22, -2.02, -2.15], ["Si", 0.3, -2.46, 2.05], ["Si", 1.31, -3.05, -0.75], ["Si", -2.56, 1.42, 2.01]], "-2": [["N", 0.77, -1.18, -0.66], ["Si", 0.8, -0.6, 1.48], ["Si", 0.86, 0.63, -1.43], ["Si", -1.74, -0.54, -0.21], ["N", -1.52, -2.23, -0.53], ["Si", 0.16, -2.77, -0.26], ["N", 0.62, -2.33, 1.45], ["N", 2.42, 0.02, 1.46], ["N", -0.03, 0.05, 2.87], ["N", -0.04, 0.15, -2.86], ["N", -2.52, -0.26, 1.35], ["N", 2.52, 0.15, -1.49], ["N", 0.76, 2.4, -1.52], ["N", -2.55, 0.32, -1.5], ["Si", -1.66, 0.58, 2.6], ["Si", 2.45, -1.63, -1.26]], "-4": [["Si", 1.47, -0.93, 0.1], ["Si", -1.17, 0.29, 1.26], ["Si", -0.18, 0.88, -1.51], ["N", 2.44, -0.54, -1.31], ["N", -0.59, -0.24, -2.79], ["N", -1.43, 2.11, -1.32], ["N", 1.15, -2.65, 0.12], ["N", -1.59, 1.97, 1.47], ["N", -0.62, -0.29, 2.85], ["N", 2.47, -0.59, 1.49], ["N", -2.78, -0.39, 0.98], ["N", 1.22, 1.77, -2.08], ["Si", -0.49, -3.16, 0.11], ["N", -1.33, -2.62, -1.29], ["N", -1.34, -2.6, 1.5], ["Si", -0.5, -1.95, -2.65]]}}}, "notes": {"on all the methods": ["Charges from +4 to −4 were calculated, in a supercell of 84 atoms whose images lie 9.6 Å apart. There, at one mean-value k-point, away from Γ, VASP relaxed 157 defect structures with PBEsol, and then, with r²SCAN, the best at each charge that the defect held. A relaxation stops, often at its first step in the second functional, once it is predicted to gain under 4 meV more in the first or 8 meV in the second (16 after its first step), and that gain is counted. One that runs out of steps may have up to 50 meV left. The size correction (after Kumagai and Oba) uses a static permittivity of 7.6 to 7.8 by axis. Of the structures in PBEsol, 84 began from random places, at charges of +4, +3, +2, +1, 0, −1 and −2, and 14 of these came to no usable end. Where PBEsol left other forms near the best there, the lowest few were relaxed in r²SCAN too. Last, eight in PBEsol began from the best structure of a nearby charge. That stage, with its finds carried to nearby charges, lowered the first supercell's own state by 0.08 eV at +1, 0.08 eV at 0 and 0.20 eV at −1. Since the first supercell's size can decide between close structures, one more of them, at a charge of +2, was relaxed in r²SCAN in a larger one too. No clearly lower state came of that. After all that, five more structures were supplied, since other runs of ours suggested a lower state or a further stable charge. At −4 there were two that we had relaxed from the same defect's structure in a like crystal. At −3 there was one that we had relaxed from the structure that was supplied at the next charge. At −3 and −4 there were two that we had reached by relaxations, at this charge or others, from a starting structure with the guest in a host atom's place and that atom beside it. Each was relaxed in r²SCAN in the first supercell and, if it was sound there, in the larger one, which decides. At −3 and −4 it gave the only state that the defect holds by itself in r²SCAN. This study's search in PBEsol hadn't reached −3 and −4. Each form that we had reached so was also tried in PBEsol at any nearby charge where it seemed promising, and only the best were supplied.", "But for what was supplied, only its likeliest places and some random ones were calculated, so a lower one may have been missed.", "A guest that takes a host atom's site, and leaves that atom between the others, can count as this defect too, but the search often misses such forms. The values aren't compared with those of the two as separate defects, which may cost less.", "At a charge of −2 and −4 it has in effect taken one N's site in the first supercell, so the atom without a site is the host's.", "Only the nearest neighbours are listed, so longer bonds may be left out.", "Every value leaves out spin–orbit coupling, which in r²SCAN hardly changes the host's gap.", "The host was relaxed with its symmetry kept. On a coarser k-mesh that both codes took, VASP's gap with the supercell's PAW files differs from our DFT code's in HSE06 by +0.006 eV (+0.1%), and in DD-RSH-CAM by +0.043 eV (+0.6%). The conduction-band bottom is set by our DFT code's gap, so depths below it from VASP's cells would change by as much against VASP's own.", "DD-RSH-CAM's share of exact exchange comes from the electronic permittivity in r²SCAN, and wasn't made self-consistent. Fitted to the screening in the random-phase approximation on r²SCAN's bands, its inverse range is 1.46 Å⁻¹.", "The search can still miss a lower structure. In 91 settled defects of a random sample, twelve further random starting structures at each charge that they held lowered the least energy at some Fermi level by over 0.1 eV in 11, in r²SCAN's first supercell. The median of those falls was 0.4 eV (17% of the gap), and the largest 1.9 eV. Counting unstable charges too, 27 of 424 states fell by over 0.1 eV. This record's values include no such further random structures.", "At a charge of +1, 0 and −1, the stage with random starts replaced the search's earlier state, for a gain of under 0.5 eV. That earlier state didn't go on to any larger supercell or hybrid, where it could be the lower. ", "To scale any error here, 0.1 eV is 1.6% of this crystal's gap in HSE06. The tests and other runs of ours that the methods' notes cite mostly used earlier builds of the programs."], "on r²SCAN": ["Aligned by the mean electrostatic potential, HSE06's valence-band top lies 0.71 eV below r²SCAN's, and its conduction-band bottom 0.09 eV above r²SCAN's, whose gap is 5.33 eV with the supercell's settings. Unless it is said below, a deep level stays put while those edges move, so its depth changes by that edge's shift.", "With r²SCAN, VASP also relaxed the states that are stable or nearly so in a larger supercell, of 168 atoms whose images lie 13.4 Å apart, and corrected them likewise. That changed their energies by +0.03 eV at +4, 0.00 eV at +3, −0.03 eV at +2, 0.00 eV at +1, −0.01 eV at 0, 0.00 eV at −1, −0.02 eV at −2, +0.03 eV at −3 and +0.46 eV at −4. The results include those changes, while the structures and the relaxation that follows a capture are the first cell's. Any other charge takes the change of the nearest one that was repeated. Counting from the valence-band top, the first cell alone gave (+4/+2) at 0.04 eV; (+2/+1) at 1.42 eV; (+1/0) at 2.29 eV; (0/−2) at 3.24 eV; (−2/−4) at 4.52 eV. A still larger cell might move (−2/−4) by up to as much again, either way.", "The level (+4/+2) takes more than one electron at once (negative U), and there the charge +3 lies 0.21 eV higher. The level (0/−2) takes more than one electron at once, but there the charge −1 lies 0.01 eV higher, so near that a negative U isn't shown. The level (−2/−4) takes more than one electron at once (negative U), and there the charge −3 lies 0.70 eV higher.", "At a charge of +2, it has 2 N at 1.28 to 1.51 Å. At a charge of +1, with one unpaired electron and 64% of the atoms' spin on one N, it has 1 N at 1.23 Å, and one N atom has moved 1.0 Å away from it. At a charge of +4, it has 3 N at 1.32 to 1.46 Å, and one N atom has moved 0.7 Å towards it. At a charge of 0, it has 1 N at 1.28 Å, and one N atom has moved 1.1 Å away from it. At a charge of −2, it has 1 N at 1.55 Å and 3 Si at 1.78 to 1.83 Å, and one N atom has moved 1.6 Å away from it.", "At a charge of −2 the defect can capture a hole from the valence-band top, which frees 3.22 eV. The atoms then rearrange, by 12.2 amu^½ Å in mass-weighted distance, and give 1.36 eV to phonons, so the emission peaks at 1.86 eV. Of that relaxation, 0.22 eV is the correction for the cell's size, mostly for the ions' polarisation beyond it. The motion and its forces are only those within the cell. An atom moves by 1.5 Å or more, even to the nearest copy of the final structure. Any error in HSE06's gap passes into these energies. So this capture's relaxation probably includes a step from one well to another, which one pair of parabolas doesn't describe, and no phonon energy, Huang–Rhys factor, barrier or width is given. This capture is at the level (−1/−2), 3.22 eV above the valence-band top and 2.91 eV below the conduction-band bottom. That isn't among the levels above, since the state at a charge of −1 misses being stable by 0.01 eV where it comes nearest. In that state, with one unpaired electron and 57% of the atoms' spin on one C, it has 1 N at 1.36 Å, and one N atom has moved 1.2 Å away from it. The hole is taken from its band's edge, though by this method it first traps itself in this crystal, by perhaps 0.29 eV, which would lower the zero-phonon line by as much. In our tests of an earlier version of this method in GaN, emission peaks were 0.15 to 0.9 eV too low, or 4 to 26% of its gap.", "That near the valence-band top, and at so high a charge, (+4/+2) may not lie in the gap at all, given the error of the correction for the cell's size. The study stops at a charge of −4, though the defect may have room for more electrons. So a level may be missing, and the formation energy too high where the Fermi level is high.", "With the Fermi level less than 0.54 eV below the conduction-band bottom its energy is below zero, so it would form until it had pushed the Fermi level back.", "The size correction reaches 4.1 eV in the first supercell, so the energy at a charge of +4, +3, −3 and −4 is less sure. The level (+4/+2) lies inside r²SCAN's own valence band, and would leave the gap if it moved with that edge to HSE06's. By this method, the last hole at a charge of +4 is bound hardly more deeply, if at all, than one that traps itself in the perfect crystal, which gains perhaps 0.29 eV with its self-interaction avoided. So it may belong or pass to the host, and that charge may not be stable. Its structure at a charge of −4 isn't described here, and may differ by bonds that are broken or made. HSE06 often makes so wide a gap too narrow, by a few tenths of an eV or, in the widest, by over 2 eV, so levels may lie further from one edge or both than is given, and one just inside the true gap may be missed. The edges' error also passes into the formation energies of charged states, and of those with a shallow or localised carrier.", "The chemical potentials rest on energies at 0 K in r²SCAN, by our DFT code, of the elements, the host and any competing phases, each relaxed within its symmetry and searched for lower magnetic states in small cells. Those phases were picked from lists of known and predicted crystals by earlier calculations and learned potentials' estimates, so one may have been missed. Unmeasured cells that seem to be only the host with a little of the guest weren't counted."], "on HSE06": ["Our DFT code then relaxed the perfect cell and 13 of the defect's structures in HSE06, on the same lattice. The perfect cell's atoms moved by up to 0.01 Å, which gained 0.01 eV, and the defect's structures were given the same moves beforehand. The valence-band top and the gap of 6.13 eV are HSE06's by our DFT code for the crystal's own cell, whose atoms were relaxed likewise, but on a k-mesh and with its symmetry kept. That hardly changed the gap.", "At each structure's end our DFT code searched for a lower electronic state, with the net spin free. The atoms were held in that search, so it can miss a state that is lower only once they have moved. For the states that count it found none more than 0.03 eV lower.", "Last, this hybrid relaxed the defect straight from each supplied structure. At −3 and −4 that gave the state that counts, whose gain on relaxing is from there.", "With r²SCAN, VASP also relaxed the states that are stable or nearly so in a larger supercell, of 168 atoms whose images lie 13.4 Å apart, and corrected them likewise. That changed their energies by +0.03 eV at +4, 0.00 eV at +3, −0.03 eV at +2, 0.00 eV at +1, −0.01 eV at 0, 0.00 eV at −1, −0.02 eV at −2, +0.03 eV at −3 and +0.46 eV at −4. HSE06 wasn't run in that cell, and its energies at those charges are given the same changes. A still larger cell might move a level by up to as much again, either way. Any other charge takes the change of the nearest one that was repeated.", "It takes more than one electron at once (negative U), and there the charge −3 lies 0.88 eV higher.", "At a charge of +2, it has 2 N at 1.27 to 1.50 Å. At a charge of +1, with one unpaired electron and 52% of the atoms' spin on one N, it has 1 N at 1.23 Å, and one N atom has moved 1.0 Å away from it. At a charge of 0, it has 1 N at 1.27 Å, and one N atom has moved 1.1 Å away from it. At a charge of −1, with one unpaired electron and 46% of the atoms' spin on one C, it has 1 N at 1.35 Å, and one N atom has moved 1.1 Å away from it. At a charge of −2, it has 1 N at 1.55 Å and 3 Si at 1.79 to 1.84 Å, and one N atom has moved 1.6 Å away from it.", "At a charge of +4 it can rearrange, but the best such structure that was found misses being stable by 0.02 eV where it comes nearest: it has 3 N at 1.31 to 1.45 Å, and one N atom has moved 0.7 Å towards it.", "The defect's own relaxation in HSE06 gained 0.03 eV at +4, 0.01 eV at +3, 0.01 eV at +2, 0.01 eV at +1, 0.01 eV at 0, 0.01 eV at −1, 0.01 eV at −2, 0.01 eV at −3 and 0.01 eV at −4.", "At a charge of −1 the defect can capture a hole from the valence-band top, which frees 3.10 eV. The atoms then rearrange, by 11.8 amu^½ Å in mass-weighted distance, and give 1.34 eV to phonons, so the emission peaks at 1.76 eV. Of that relaxation, 0.24 eV is the correction for the cell's size, mostly for the ions' polarisation beyond it. The motion and its forces are only those within the cell. An atom moves by 1.5 Å or more, even to the nearest copy of the final structure. Any error in HSE06's gap passes into these energies. So this capture's relaxation probably includes a step from one well to another, which one pair of parabolas doesn't describe, and no phonon energy, Huang–Rhys factor, barrier or width is given. This hybrid's light, as it's calculated here, wasn't checked against measurement.", "The study stops at a charge of −4, though the defect may have room for more electrons. So a level may be missing where the Fermi level is high.", "The charge −1 is stable by only 0.01 eV, which is within this method's error, so it may not be stable at all. HSE06 often makes so wide a gap too narrow, by a few tenths of an eV or, in the widest, by over 2 eV, so levels may lie further from one edge or both than is given, and one just inside the true gap may be missed.", "The search can miss holes that are trapped on separate anions, and the hybrid was given a further start for them only where its notes say so, on one choice of atoms. So a state with several holes may lie lower than any here, by some tenths of an eV or more, which would move or add levels on the valence band's side."], "on DD-RSH-CAM": ["Our DFT code then relaxed the perfect cell and 13 of the defect's structures in DD-RSH-CAM, on the same lattice. The perfect cell's atoms moved by up to 0.02 Å, which gained 0.04 eV, and the defect's structures were given the same moves beforehand. The valence-band top and the gap of 7.26 eV are DD-RSH-CAM's by our DFT code for the crystal's own cell, whose atoms were relaxed likewise, but on a k-mesh and with its symmetry kept. That widened the gap by 0.02 eV. DD-RSH-CAM's share of exact exchange falls from 100% at short range to 25% at long range, which is the inverse of the crystal's electronic permittivity, and is half way between at 0.3 Å.", "At each structure's end our DFT code searched for a lower electronic state, with the net spin free. The atoms were held in that search, so it can miss a state that is lower only once they have moved. For the states that count it found none more than 0.03 eV lower.", "Last, this hybrid relaxed the defect straight from each supplied structure. At −3 and −4 that gave the state that counts, whose gain on relaxing is from there.", "With r²SCAN, VASP also relaxed the states that are stable or nearly so in a larger supercell, of 168 atoms whose images lie 13.4 Å apart, and corrected them likewise. That changed their energies by +0.03 eV at +4, 0.00 eV at +3, −0.03 eV at +2, 0.00 eV at +1, −0.01 eV at 0, 0.00 eV at −1, −0.02 eV at −2, +0.03 eV at −3 and +0.46 eV at −4. DD-RSH-CAM wasn't run in that cell, and its energies at those charges are given the same changes. A still larger cell might move a level by up to as much again, either way. Any other charge takes the change of the nearest one that was repeated.", "As the Fermi level rises through the gap, the defect's charge goes from +4 to +2, then +1, then 0, then −1, then −2, then −4. (+4/+2) lies 0.60 eV above the valence-band top and 6.66 eV below the conduction-band bottom. It takes more than one electron at once (negative U), and there the charge −3 lies 0.95 eV higher.", "At a charge of +2, it has 2 N at 1.26 to 1.49 Å. At a charge of +1, with one unpaired electron and 57% of the atoms' spin on one N, it has 1 N at 1.22 Å, and one N atom has moved 1.0 Å away from it. At a charge of +4, it has 3 N at 1.30 to 1.44 Å, and one N atom has moved 0.8 Å towards it. At a charge of 0, it has 1 N at 1.26 Å, and one N atom has moved 1.1 Å away from it. At a charge of −1, with one unpaired electron and 48% of the atoms' spin on one C, it has 1 N at 1.35 Å, and one N atom has moved 1.2 Å away from it.", "The defect's own relaxation in DD-RSH-CAM gained 0.09 eV at +4, 0.03 eV at +3, 0.03 eV at +2, 0.01 eV at +1, 0.01 eV at 0, 0.02 eV at −1, 0.03 eV at −2, 0.02 eV at −3 and 0.04 eV at −4.", "At a charge of −1 the defect can capture a hole from the valence-band top, which frees 3.68 eV. The atoms then rearrange, by 11.7 amu^½ Å in mass-weighted distance, and give 1.32 eV to phonons, so the emission peaks at 2.35 eV. Of that relaxation, 0.24 eV is the correction for the cell's size, mostly for the ions' polarisation beyond it. The motion and its forces are only those within the cell. An atom moves by 1.5 Å or more, even to the nearest copy of the final structure. Any error in DD-RSH-CAM's gap passes into these energies. So this capture's relaxation probably includes a step from one well to another, which one pair of parabolas doesn't describe, and no phonon energy, Huang–Rhys factor, barrier or width is given. This hybrid's light, as it's calculated here, wasn't checked against measurement.", "The study stops at a charge of −4, though the defect may have room for more electrons. So a level may be missing where the Fermi level is high.", "In the study in r²SCAN, the last hole at a charge of +4 is bound hardly more deeply, if at all, than one that traps itself in the perfect crystal, which gains perhaps 0.29 eV with its self-interaction avoided. So it may belong or pass to the host, and that charge may not be stable.", "The search can miss holes that are trapped on separate anions, and the hybrid was given a further start for them only where its notes say so, on one choice of atoms. So a state with several holes may lie lower than any here, by some tenths of an eV or more, which would move or add levels on the valence band's side."]}, "run_times": ["HSE06 single point, with a search for lower states, in our DFT code, 2 runs (84 to 85 atoms): 182 to 190 s each on 8 vCPUs (AMD EPYC, Intel Xeon).", "HSE06 relaxation, with a search for lower states, in our DFT code (84 atoms): 9 s on one H200.", "HSE06 band edges of the host in our DFT code (28 atoms): 16 s on 16 vCPUs (AMD EPYC).", "HSE06 relaxation of the host's own cell in our DFT code (28 atoms): 45 s on 8 vCPUs (AMD EPYC).", "HSE06 band edges of the host in our DFT code (28 atoms): 135 s on 8 vCPUs (Intel Xeon).", "HSE06 relaxation, with a search for lower states, in our DFT code, 9 runs (85 atoms): 222 to 2,339 s each on 8 vCPUs (AMD EPYC, Intel Xeon).", "DD-RSH-CAM single point, with a search for lower states, in our DFT code, 2 runs (84 to 85 atoms): 237 to 304 s each on 8 vCPUs (AMD EPYC, Intel Xeon).", "DD-RSH-CAM relaxation, with a search for lower states, in our DFT code (84 atoms): 12 s on one H200.", "DD-RSH-CAM band edges of the host in our DFT code (28 atoms): 34 s on 16 vCPUs (AMD EPYC).", "DD-RSH-CAM relaxation of the host's own cell in our DFT code (28 atoms): 90 s on 8 vCPUs (AMD EPYC).", "DD-RSH-CAM band edges of the host in our DFT code (28 atoms): 92 s on 8 vCPUs (AMD EPYC).", "DD-RSH-CAM relaxation, with a search for lower states, in our DFT code, 9 runs (85 atoms): 522 to 1,478 s each on 8 vCPUs (AMD EPYC, Intel Xeon).", "HSE06 relaxation, with a search for lower states, in our DFT code, 5 runs (85 atoms): 12 to 17 s each on one H100.", "DD-RSH-CAM relaxation, with a search for lower states, in our DFT code, 5 runs (85 atoms): 19 to 27 s each on one H100.", "HSE06 single point of a reference in our DFT code (4 atoms): 26 s on 8 vCPUs (AMD EPYC).", "r²SCAN single point, with a search for lower states, in our DFT code, 7 runs (84 to 85 atoms): 33 to 181 s each on 8 vCPUs (AMD EPYC, Intel Xeon).", "r²SCAN single point of a reference in our DFT code (4 atoms): 4 s on 8 vCPUs (AMD EPYC).", "G₀W₀ of the host in our DFT code (28 atoms): 11 s on 16 vCPUs (AMD EPYC).", "G₀W₀ of a doped supercell in our DFT code, 3 runs (85 atoms): 54 to 62 s each on 16 vCPUs (AMD EPYC, Intel Xeon)."]}